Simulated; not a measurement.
{"formula": "SbSiTe3", "space_group": "R-3", "property": "Mössbauer parameters", "of": {"nucleus": "121Sb"}, "method": {"name": "r²SCAN+rVV10", "program": "dft", "known_error": "In our tests its isomer shifts missed 16 measured ones by 0.5 mm/s on average, and its quadrupole couplings missed 83 measured ones of various elements, three of them Sb's, by 10% in the median."}, "notes": ["The parameters are for atoms at rest. The coupling is eQVzz, for a tabulated quadrupole moment Q of −543 mb (Stone, IAEA, INDC(NDS)-0833, 2021).", "The isomer shift is against InSb, from the density at the nucleus by a straight line that is fitted to measured shifts. In our tests that line put InSb itself at +0.47 mm/s, and not at zero. How well it ranks similar crystals hasn't been tested.", "Spin–orbit coupling is left out, which can move the gradients at and beside Sb and Te. In our tests it moved some heavy elements' by next to nothing, and Bi's in Bi₂Se₃ by over half.", "The remaining notes are on the crystal's structure and ground state.", "Without spin–orbit coupling, a narrow gap in r²SCAN+rVV10 of a compound of Sb, Te, Hg or Tl can be too wide as well as too narrow.", "With spin–orbit coupling a gap in r²SCAN+rVV10 is usually too narrow, so it needn't be nearer the real one than the gap without."], "values": {"sites": {"Sb": {"isomer_shift_mm_per_s": -7.09, "quadrupole_coupling_mm_per_s": -1.91, "Vzz_1e21_V_per_m2": 4.37, "asymmetry": 0, "Vzz_axis": "along c"}}}, "structure": {"cell": {"a": 7.204, "c": 21.635}, "sites": [["Sb", "6c", 0, 0, 0.1665], ["Si", "6c", 0, 0, 0.4468], ["Te", "18f", -0.0002, 0.3321, 0.5904]], "relaxed_in": "r²SCAN+rVV10", "starting_structure": "a calculated one from the Open Quantum Materials Database"}, "ground_state": {"method": "r²SCAN+rVV10", "program": "dft", "energy_above_hull_meV_per_atom": 0, "magnetic_order": "none"}, "notes_on_the_results": {"notes": ["By Löwdin's projections, Sb's valence shell holds 1.97 s and 2.70 p electrons, of which the p orbital along the axis of Vzz holds 0.86 electrons, and the two across it 0.92 each on average. These counts move charge from anions to cations, so they compare only between sites with like neighbours, and to about 0.03 electron. So small an imbalance says little about the gradient. In a few test crystals an s electron was worth about −19 mm/s of shift, and a p electron +1."]}, "run_times": {"this_property": ["r²SCAN+rVV10 single point with electric field gradients (10 atoms, 5×5×5 k-mesh): 22 s on 4 vCPUs (Intel Xeon).", "r²SCAN+rVV10 single point (10 atoms, 5×5×5 k-mesh): 29 s on 4 vCPUs (Intel Xeon).", "Together these used 3.4 vCPU-minutes."]}}